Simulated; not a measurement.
{"formula": "Li3TiV3O8", "space_group": "C2/m", "property": "refractive index and optical absorption", "method": {"name": "r²SCAN+U by independent particles, moved to HSE06's gap, without excitons, local fields, phonons or spin–orbit coupling", "program": "dft", "known_error": "We have no test on magnets, and in our tests on 54 other crystals with direct gaps over 1.2 eV, it missed the refractive index measured below the gap by 3% on average."}, "notes": ["HSE06 can hold up moments and open a false gap in a compound that is really a metal, as many with one d electron or a mixed valence are.", "The onsets share the error of HSE06's gap. In our tests on seven magnetic oxides of Ti or V, HSE06's gap was 0.9 to 2.2 eV wider than the measured one.", "Coordinates of k are in the reciprocal axes of the conventional cell.", "The remaining notes are on the crystal's structure and ground state.", "In our tests on oxides, the gap in r²SCAN with a U missed measured ones by 0.5 eV on average, and was about as often too wide as too narrow.", "r²SCAN+U can choose the wrong magnetic order, or give one to a crystal that really has none.", "With a U, an order of the d orbitals can distort a crystal far more than it really does."], "caution": "Some of these results are doubtful; see the notes after them.", "values": {"refractive_index_at_long_wavelengths": 2.11, "electronic_permittivity": 4.43, "refractive_index_at_589_nm": 2.21, "refractive_index_at_589_nm_by_polarisation": {"nearly perpendicular to the ab plane": 1.95, "at 9° from a": 2.19, "along b": 2.45}, "birefringence_at_long_wavelengths": 0.361, "birefringence_at_589_nm": 0.499, "abbe_number": null, "onset_of_direct_absorption_at_1_per_μm_eV": 2.85, "onset_above_band_gap_eV": 0.6, "onset_of_direct_absorption_at_10_per_μm_eV": 2.91, "direct_absorption_at_589_nm_per_μm": 0, "efficiency_of_an_ideal_solar_cell_0.5_μm_thick_by_direct_absorption_percent": 4.9}, "structure": {"cell": {"a": 10.249, "b": 5.852, "c": 5.905, "beta": 124.61}, "sites": [["Li", "2a", 0, 0, 0], ["Li", "4e", 0.25, 0.25, 0], ["Ti", "2c", 0, 0, 0.5], ["V", "2d", 0, 0.5, 0.5], ["V", "4f", 0.25, 0.25, 0.5], ["O", "4i", 0.2333, 0, 0.7171], ["O", "4i", 0.2529, 0, 0.2696], ["O", "8j", 0.0052, 0.2434, 0.2807]], "relaxed_in": "r²SCAN+U (U = 1.4 eV on Ti and 1 eV on V)", "starting_structure": "a calculated one from the Materials Project"}, "ground_state": {"method": "r²SCAN+U", "program": "dft", "energy_above_hull_meV_per_atom": 37, "magnetic_order": "ferrimagnetic", "kind_of_order_is_decided_in_this_method": false}, "notes_on_the_results": {"notes": ["Every transition is moved up by 1.43 eV, which makes the least direct gap 2.77 eV, as in HSE06. The band gap in HSE06 is 2.25 eV, and without a phonon or the flip of a spin nothing is absorbed between the two.", "The transition across r²SCAN+U's least direct gap, at the zone-boundary point k = (1, 0, 0), is forbidden or nearly so: its Kane energy 2|p|²/m is under 0.01 eV. The first transition at that point whose mean Kane energy is 1 eV or more lies 2.71 eV higher.", "Some polarisation reaches 1 per μm at 2.84 eV, and at 3.05 eV all of them do, a spread of 0.21 eV. The first polarisation lies along b and the last at 45° from c, 90° apart.", "Up to 10 eV, the mean ε₂, smoothed by 0.1 eV, has peaks of 2.5 at 3.0 eV, 1.4 at 3.8 eV, 3.1 at 6.5 eV and 7.8 at 9.1 eV.", "The mean index rises by 0.1264 from 656 to 486 nm, for an Abbe number of 9.5, which doesn't count, since with the flip of a spin the crystal could absorb some of that light across its band gap.", "Sunlight (AM1.5G) offers 9.8 mA/cm² above the band gap of 2.25 eV, of which a film 500 nm thick on a mirror, with no reflection at its front, absorbs 2.8 by direct transitions. With only the radiative loss of a perfect absorber with that gap, a film's efficiency would be 4.9%. That is as uncertain as the absorption near the edge.", "The shift exceeds the gap that it corrects, so the strength of the absorption near the edge is uncertain. Where that absorption is strong, the index is uncertain too, even at long wavelengths. In a magnet one shift for all transitions is crude, and those within an ion's own shell, which colour many such crystals, are missing.", "The remaining notes are on the crystal's structure and ground state.", "The crystal's structure is within 0.1 Å of space group R-3m.", "The crystal's relaxation began in space group R-3m with 15 atoms in the primitive cell, and didn't keep that symmetry.", "The magnetic order is undecided, since the lowest states are too close to rank with confidence.", "The gap depends on the order: in r²SCAN+U and on the same k-points, another state, with opposed spins and no net moment, has a gap that is 0.07 eV wider.", "Against the structure on which the magnetic orders were first compared, the lowest one's relaxation shifts atoms by up to 0.04 Å."]}, "run_times": {"this_property": ["HSE06 single point with band energies (15 atoms, 48 k-points, bands at 5 k-points, spin-polarised): 74 s on 16 vCPUs (Intel Xeon).", "r²SCAN+U single point with independent-particle optics (15 atoms, 400 k-points, 112 bands, k·p interpolation between the k-points, spin-polarised): 77 s on 16 vCPUs (Intel Xeon).", "r²SCAN+U single point with independent-particle optics (15 atoms, 400 k-points, 1 k-point for the optics, 39 empty bands, spin-polarised): 71 s on 16 vCPUs (Intel Xeon).", "Together these used 59 vCPU-minutes."]}}